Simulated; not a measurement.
{"formula": "C13H13ClCuN2O3", "space_group": "P-1", "property": "magnetic ground state among collinear orders", "method": {"name": "r²SCAN+rVV10", "program": "dft", "known_error": "On insulators without a U in our tests, it told rightly whether a magnet has a net moment or is an antiferromagnet in 124 of 135, missed measured ordered moments by 0.4 μB on average, and gave an order to 9 of 22 that really have none. Its competing phases and elements may have used any of our builds. Put on one zero, their energies agreed within 0.13 meV per atom in nine of ten, but about one magnetic run in fifty ended in another state."}, "notes": ["The moments are spins alone, and a site's is that within a sphere whose radius is about 0.4 of its atom's shortest bond.", "A label such as N1 counts that element's sites, in the structure's order.", "r²SCAN binds monovalent Cu in oxides too weakly against divalent Cu and the metal, by about 0.1 eV for each Cu atom in our test against measurement. So it makes Cu₂O unstable against CuO and Cu, though the real one is stable. r²SCAN binds monovalent Cu in halides too weakly against divalent Cu and the metal, by 0.3 to 0.5 eV for each Cu atom in our tests against measurement. So it makes the real CuCl, CuBr and CuI unstable, and halides with less Cu too stable.", "Without a U, the gap in r²SCAN+rVV10 of a compound with moments on an open d shell can be several times too narrow."], "caution": "Some of these results are doubtful; see the notes after them.", "structure": {"cell": {"a": 7.443, "b": 9.016, "c": 11.073, "alpha": 90.14, "beta": 104.7, "gamma": 114.74}, "sites": [["N", "2i", 0.1365, 0.0405, 0.2184], ["N", "2i", 0.2308, 0.6393, 0.4925], ["H", "2i", 0.003, 0.3623, -0.0018], ["H", "2i", 0.1762, 0.4811, 0.8365], ["H", "2i", 0.1289, 0.5561, 0.3005], ["H", "2i", 0.156, 0.4093, 0.403], ["H", "2i", 0.184, 0.8257, 0.5638], ["H", "2i", 0.2538, 0.4824, 0.6269], ["H", "2i", 0.3041, 0.6835, 0.6884], ["H", "2i", 0.3243, 0.9201, 0.26], ["H", "2i", 0.3787, 0.5736, 0.3803], ["H", "2i", 0.4446, 0.4059, 0.7987], ["H", "2i", 0.4904, 0.6525, 0.6299], ["H", "2i", 0.5126, 0.0457, 0.1033], ["H", "2i", 0.4471, 0.7777, 0.0683], ["Cu", "2i", 0.0237, 0.0537, 0.6593], ["C", "2i", 0.0822, 0.1452, 0.152], ["C", "2i", 0.0844, 0.827, 0.8112], ["C", "2i", 0.1204, 0.3305, 0.9823], ["C", "2i", 0.1752, 0.2208, 0.0574], ["C", "2i", 0.1673, 0.7563, 0.4772], ["C", "2i", 0.2165, 0.3947, 0.8913], ["C", "2i", 0.2222, 0.5382, 0.3868], ["C", "2i", 0.2876, 0.0044, 0.2006], ["C", "2i", 0.3335, 0.1809, 0.0374], ["C", "2i", 0.3257, 0.6134, 0.6175], ["C", "2i", 0.3701, 0.3534, 0.8708], ["C", "2i", 0.3879, 0.0724, 0.1127], ["C", "2i", 0.4298, 0.2502, 0.9435], ["O", "2i", 0.091, 0.7859, 0.3704], ["O", "2i", 0.1432, 0.7248, 0.8559], ["O", "2i", 0.1573, 0.9177, 0.7296], ["Cl", "2i", 0.2473, 0.1646, 0.5412]], "relaxed_in": "r²SCAN+rVV10", "starting_structure": "a measured one from the Crystallography Open Database"}, "values": {"magnetic_order": "ferromagnetic", "kind_of_order_is_decided_in_this_method": false, "net_moment_μB_per_formula_unit": 1.0, "magnetisation_T": 0.036, "site_moments_μB": {"N1": 0.06, "Cu": 0.65, "O1": 0.05, "O3": 0.07, "Cl": 0.07}, "list_of_orders": [{"order": "spins opposed in none of the Cu–Cu pairs at 3.55 Å, none at 7.34 Å, all at 7.69 Å and all at 8.90 Å", "energy_meV_per_magnetic_atom": -0.1}, {"order": "spins opposed in none of the Cu–Cu pairs at 3.55 Å, none at 7.34 Å, all at 7.69 Å and none at 8.90 Å", "energy_meV_per_magnetic_atom": -0.1}, {"order": "spins opposed in none of the Cu–Cu pairs at 3.55 Å, all at 7.34 Å, all at 7.69 Å and all at 8.90 Å", "energy_meV_per_magnetic_atom": -0.1}, {"order": "spins opposed in none of the Cu–Cu pairs at 3.55 Å, all at 7.34 Å, all at 7.69 Å and none at 8.90 Å", "energy_meV_per_magnetic_atom": -0.1}, {"order": "parallel spins", "energy_meV_per_magnetic_atom": 0}, {"order": "spins opposed in all of the Cu–Cu pairs at 3.55 Å, all at 7.34 Å, all at 7.69 Å and all at 8.90 Å", "energy_meV_per_magnetic_atom": 0.2}]}, "ground_state": {"method": "r²SCAN+rVV10", "program": "dft", "energy_above_hull_meV_per_atom": 204}, "notes_on_the_results": {"notes": ["By their coarse meshes of k-points, the list's energies can be several meV off.", "The lowest orders that were compared lie within 1 meV per magnetic atom of each other, so in this method the crystal would order only below about 10 K, if at all, unless other pairs of spins couple more strongly.", "Its volume ends 7% smaller than in the measured structure from which it began. The calculation leaves out thermal and zero-point expansion.", "The magnetic order is undecided, since the lowest states are too close to rank with confidence. One of them has opposed spins and no net moment, and the values are for another.", "No state is clearly lower than this one, of those found from 17 collinear starts. The list's distances and energies, per Cu, are from rougher runs with fewer k-points, on the structure relaxed from parallel spins. With the full k-points, and relaxed only where that promised a gain, the best other state lies 0.1 meV per Cu lower. That is so slight that parallel spins are shown by convention. The list leaves out further states, from 0.0 up."]}}